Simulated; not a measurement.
{"formula": "YIrZn11", "space_group": "C2/m", "property": "relaxed structure and formation energy", "method": {"name": "r²SCAN", "program": "dft", "known_error": "On alloys and other crystals with few anions or none in our tests, it missed measured formation enthalpies by 0.05 eV per atom and volumes by 1.5% on average. Its competing phases and elements may have used any of our builds. Put on one zero, their energies agreed within 0.13 meV per atom in nine of ten, but about one magnetic run in fifty ended in another state."}, "notes": ["A learned potential took the relaxation's first steps, and DFT finished it. No distortion of lower symmetry was looked for, except any that an order of spins or orbitals brings, so the crystal may be unstable against one.", "The values with spin–orbit coupling rest on a further run, with no atom moved. All the others leave it out.", "The hull is built from a list of measured and predicted phases of these elements, in the same method. Most of those were relaxed by a learned potential and then loosely by DFT, which in a few left the potential's cell as it was.", "In our tests the cohesive energies of 22 transition metals missed by 0.4 eV per atom on average, and a compound carries its elements' errors in proportion.", "The states at the Fermi level are averaged over about 0.1 eV.", "A label such as Zn1 counts that element's sites, in the structure's order.", "The formation energy is relative to hcp Y (ferromagnetic in r²SCAN, unlike the real metal; the moments lower that metal by about 40 meV per Y atom), fcc Ir and hcp Zn.", "Our list of phases has no other structure of this formula, so none was compared."], "structure": {"cell": {"a": 5.088, "b": 12.57, "c": 6.641, "beta": 111.52}, "sites": [["Y", "2a", 0, 0, 0], ["Ir", "2c", 0, 0, 0.5], ["Zn", "2d", 0, 0.5, 0.5], ["Zn", "4e", 0.25, 0.25, 0], ["Zn", "8j", 0.1085, 0.3902, 0.2163], ["Zn", "8j", 0.1581, 0.1753, 0.3555]], "relaxed_in": "r²SCAN", "before_relaxation": {"source": "a calculated one from the Alexandria database", "space_group": "C2/m", "cell": {"a": 5.207, "b": 12.719, "c": 6.682, "beta": 111.53}, "sites": [["Y", "2a", 0, 0, 0], ["Ir", "2c", 0, 0, 0.5], ["Zn", "2d", 0, 0.5, 0.5], ["Zn", "4e", 0.25, 0.25, 0], ["Zn", "8j", 0.1076, 0.3912, 0.2148], ["Zn", "8j", 0.1578, 0.1746, 0.3543]]}}, "values": {"formation_energy_eV_per_atom": -0.267, "energy_above_hull_meV_per_atom": 29, "cohesive_energy_eV_per_atom": 2.38, "band_gap_eV": 0.0, "states_at_fermi_level_per_eV_per_atom": 0.32, "unenhanced_sommerfeld_coefficient_mJ_per_K2_per_mol_of_atoms": 0.75, "density_g_per_cm3": 8.41, "volume_Å3_per_atom": 15.2, "magnetic_order": "none", "formation_energy_with_spin_orbit_eV_per_atom": -0.266, "band_gap_with_spin_orbit_eV": 0.0, "states_at_fermi_level_with_spin_orbit_per_eV_per_atom": 0.32, "dimensions_of_bonding": 3, "is_polar": false, "nearest_neighbours_Å": {"Ir–Zn": 2.54, "Zn–Zn": 2.54, "Y–Zn": 3.11}, "neighbours": {"Y": "18 Zn at 3.11 to 3.39 Å and 2 Ir at 3.32 Å", "Ir": "10 Zn (2 at 2.54, 4 at 2.58 and 4 at 2.64 Å) and 2 Y at 3.32 Å [icosahedron]", "Zn1": "2 Ir at 2.54 Å, 8 Zn (4 at 2.55 and 4 at 2.75 Å) and 2 Y at 3.36 Å [icosahedron]", "Zn2": "10 Zn at 2.54 to 2.74 Å and 2 Y at 3.39 Å [icosahedron]", "Zn3": "9 Zn at 2.54 to 2.89 Å, 1 Ir at 2.58 Å and 2 Y at 3.17 and 3.21 Å [distorted icosahedron]", "Zn4": "11 Zn at 2.60 to 3.16 Å, 1 Ir at 2.64 Å and 1 Y at 3.11 Å"}, "lowest_mixture_of_other_formulas": [{"formula": "YIr2Zn20", "space_group": "Fd-3m", "share_of_atoms": 0.604, "formation_energy_eV_per_atom": -0.255, "structure_is_by_analogy": true}, {"formula": "Y2Zn17", "space_group": "R-3m", "share_of_atoms": 0.249, "formation_energy_eV_per_atom": -0.283, "structure_is_from": "the Materials Project"}, {"formula": "YIrZn4", "space_group": "F-43m", "share_of_atoms": 0.146, "formation_energy_eV_per_atom": -0.487, "structure_is_from": "Alexandria"}], "energy_above_that_mixture_meV_per_atom": 29}, "notes_on_the_results": {"notes": ["No lower state came from starting with parallel or opposed spins."]}, "run_times": {"relaxation_and_ground_state": ["The learned potential PET-MAD, first guess at the structure, which DFT may not use (13 atoms): 11 s on 4 vCPUs (Intel Xeon).", "r²SCAN single point, 2 runs (13 atoms): 14 s (48 k-points, spin-polarised) and 16 s (192 k-points, light settings) on 4 vCPUs (AMD EPYC).", "r²SCAN single point, 8 runs: from 10 s (13 atoms, 192 k-points, spin-polarised, light settings) to 41 s (26 atoms, 96 k-points, spin-polarised, light settings) on 16 vCPUs (AMD EPYC), summing to 3.0 min.", "r²SCAN relaxation, 2 runs (13 atoms): 16 s (240 k-points, 5 steps) and 20 s (450 k-points, 4 steps) on 16 vCPUs (AMD EPYC).", "r²SCAN single point with band energies (13 atoms, 240 k-points, bands at 338 k-points): 18 s on 16 vCPUs (AMD EPYC).", "r²SCAN single point with density of states (13 atoms, 108 k-points, 864-point k-mesh for the density of states): 15 s on 16 vCPUs (AMD EPYC).", "r²SCAN+SOC single point with density of states (13 atoms, 108 k-points, 864-point k-mesh for the density of states): 51 s on 16 vCPUs (AMD EPYC).", "Together these used 84 vCPU-minutes."]}}